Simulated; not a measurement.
{"formula": "HfSnO4", "space_group": "Cmmm", "property": "orbital make-up of the electronic states", "method": {"name": "r²SCAN, with Löwdin's projections of the states", "program": "our DFT code", "known_error": "In our tests on 61 crystals, our DFT code and VASP agreed within 0.05 eV on a centre and 1 point on a share nine times in ten, but another choice of orbitals often changes a share by 10 to 60% of itself, and typically moves a centre by 0.1 eV, or by 0.3 for an early metal's d and 0.7 for a metal's p."}, "notes": ["Our DFT code projects the states on free atoms' orbitals, made orthogonal by Löwdin's method, and our own script averages over energy, so counts and shares are approximate.", "A shell's centre is the mean energy of the middle 80% of its filled states, over all its element's atoms, and its marks are the means around their 10% and 90% points. Its count includes its share of the bonds, so a formally empty shell has one too.", "What a shell has below the lowest energy that is counted, as in the 2s bands of N, O and F, is left out, so its count can be short.", "Energies are from the valence-band top, and states are counted down to −12 eV, or −17 for Sn 5s. A shell may have gaps between its marks, so its centre is a mean and needn't be a level. Weight in a distant band can pull a mark far out, and the centre too.", "The shares of the highest filled and the lowest empty state are means over any states that are degenerate with them. Those within 0.3 eV can differ, since a flatter band nearby can outweigh that state.", "The rest of the states lies in shells that aren't named, such as most elements' outer s, or in no orbital, as between the atoms. Most metals' empty p shells aren't projected on, so their neighbours' counts and shares take in part of that weight.", "These states are calculated without spin–orbit coupling, which would split Hf 5d and Sn 5p.", "The remaining notes are on the crystal's structure and ground state.", "The gap in r²SCAN is typically 20 to 30% too narrow, by our tests."], "values": {"filled_shells": {"Hf 5d": {"electrons_per_atom": 1.6, "centre_eV": -3.25, "lower_mark_eV": -5.4, "upper_mark_eV": -1.6}, "Sn 5s": {"electrons_per_atom": 0.6, "centre_eV": -6.53, "lower_mark_eV": -7.0, "upper_mark_eV": -4.8}, "Sn 5p": {"electrons_per_atom": 0.9, "centre_eV": -3.97, "lower_mark_eV": -5.0, "upper_mark_eV": -2.2}, "O 2p": {"electrons_per_atom": 5.0, "centre_eV": -2.36, "lower_mark_eV": -5.1, "upper_mark_eV": -0.8}}, "shares_within_0.3_eV_of_the_valence_band_top_percent": {"O 2p": 99, "the rest": 1}, "shares_within_0.3_eV_of_the_conduction_band_bottom_percent": {"Sn 5s": 39, "Hf 5d": 29, "O 2p": 10, "the rest": 22}, "shares_of_the_highest_filled_state_percent": {"O 2p": 100}, "shares_of_the_lowest_empty_state_percent": {"Sn 5s": 40, "Hf 5d": 28, "O 2p": 7, "the rest": 25}}, "structure": {"cell": {"a": 6.779, "b": 6.831, "c": 3.201}, "sites": [["Hf", "2a", 0, 0, 0], ["Sn", "2c", 0.5, 0, 0.5], ["O", "4h", 0.1957, 0, 0.5], ["O", "4i", 0, 0.3062, 0]], "relaxed_in": "r²SCAN", "starting_structure": "a calculated one, made by putting other elements into a structure from the Materials Project or the Crystallography Open Database and relaxing it with the learned potential PET-OMat"}, "ground_state": {"method": "r²SCAN", "program": "our DFT code", "energy_above_hull_meV_per_atom": 26, "magnetic_order": "none"}, "run_times": {"this_property": ["Our DFT code, r²SCAN single point with density of states (6 atoms, 200 k-points, 2,448-point k-mesh for the density of states): 20 s on 4 vCPUs (AMD EPYC)."]}}